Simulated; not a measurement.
{"formula": "Rb2HfBr2Cl4", "space_group": "I4/mmm", "property": "relaxed structure and formation energy", "method": {"name": "r²SCAN+rVV10", "program": "dft"}, "notes": ["A learned potential took the relaxation's first steps, and DFT finished it. No distortion of lower symmetry was looked for, except any that an order of spins or orbitals brings, so the crystal may be unstable against one.", "The values with spin–orbit coupling rest on a further run, with no atom moved. All the others leave it out.", "The hull is built from a list of measured and predicted phases of these elements, in the same method. Most of those were relaxed by a learned potential and then loosely by DFT, which in a few left the potential's cell as it was.", "In our tests the cohesive energies of 22 transition metals missed by 0.4 eV per atom on average, and a compound carries its elements' errors in proportion.", "The formation energy is relative to bcc Rb, hcp Hf, solid Br₂ and Cl₂ molecules.", "Our list of phases has no other structure of this formula, so none was compared.", "The gap of a halide in r²SCAN+rVV10 is typically 25 to 35% too narrow, by our tests.", "With spin–orbit coupling a gap in r²SCAN+rVV10 is usually too narrow, so it needn't be nearer the real one than the gap without."], "structure": {"cell": {"a": 7.198, "c": 10.317}, "sites": [["Rb", "4d", 0, 0.5, 0.25], ["Hf", "2a", 0, 0, 0], ["Br", "4e", 0, 0, 0.2534], ["Cl", "8h", 0.2401, 0.2401, 0]], "relaxed_in": "r²SCAN+rVV10", "before_relaxation": {"source": "a calculated one from the Alexandria database", "space_group": "C2/m", "cell": {"a": 13.034, "b": 7.483, "c": 7.544, "beta": 124.81}, "sites": [["Rb", "4i", 0.2508, 0, 0.7641], ["Hf", "2a", 0, 0, 0], ["Br", "4i", 0.2451, 0, 0.2796], ["Cl", "8j", 0.0184, 0.232, 0.7891]]}}, "values": {"formation_energy_eV_per_atom": -2.193, "energy_above_hull_meV_per_atom": 3, "cohesive_energy_eV_per_atom": 4.03, "band_gap_eV": 3.96, "gap_is_direct": true, "least_direct_gap_eV": 3.96, "density_g_per_cm3": 4.05, "volume_Å3_per_atom": 29.69, "magnetic_order": "none", "formation_energy_with_spin_orbit_eV_per_atom": -2.191, "band_gap_with_spin_orbit_eV": 3.77, "least_direct_gap_with_spin_orbit_eV": 3.77, "dimensions_of_bonding": 3, "is_polar": false, "nearest_neighbours_Å": {"Hf–Cl": 2.44, "Hf–Br": 2.61, "Rb–Br": 3.6}, "neighbours": {"Rb": "4 Br at 3.60 Å and 8 Cl at 3.62 Å [RbBr₄Cl₈ cuboctahedron]", "Hf": "4 Cl at 2.44 Å and 2 Br at 2.61 Å [HfCl₄Br₂ octahedron]", "Br": "1 Hf at 2.61 Å and 4 Rb at 3.60 Å", "Cl": "1 Hf at 2.44 Å and 4 Rb at 3.62 Å"}, "lowest_mixture_of_other_formulas": [{"formula": "Rb2HfCl6", "space_group": "Fm-3m", "share_of_atoms": 0.667, "formation_energy_eV_per_atom": -2.362, "structure_is_by_analogy": true}, {"formula": "Rb2HfBr6", "space_group": "Fm-3m", "share_of_atoms": 0.333, "formation_energy_eV_per_atom": -1.863, "structure_is_by_analogy": true}], "energy_above_that_mixture_meV_per_atom": 3}, "notes_on_the_results": {"notes": ["The crystal's relaxation began in space group C2/m with 9 atoms in the primitive cell, and ended within 0.03 Å of the higher symmetry of space group I4/mmm.", "No moments survive from a start with parallel spins.", "The band gap is direct, at Γ."], "on_the_method": {"known_error": "On compounds with a large volume per atom in our tests, it missed measured formation enthalpies by 0.06 eV per atom and volumes by 1.7% on average. Its competing phases and elements may have used any of our builds. Put on one zero, their energies agreed within 0.13 meV per atom in nine of ten, but about one magnetic run in fifty ended in another state."}}, "run_times": {"relaxation_and_ground_state": ["The learned potential PET-MAD, first guess at the structure, which DFT may not use (9 atoms): 19 s on 4 vCPUs (AMD EPYC).", "r²SCAN+rVV10 single point, 2 runs (9 atoms): 12 s (24 k-points) and 19 s (36 k-points, spin-polarised) on 4 vCPUs (Intel Xeon).", "r²SCAN+rVV10 relaxation, 3 runs (9 atoms): from 6 s (144 k-points, 2 steps) to 18 s (48 k-points, 7 steps) on 16 vCPUs (Intel Xeon), summing to 33 s.", "r²SCAN+rVV10 single point with band energies (9 atoms, 48 k-points, bands at 88 k-points): 8 s on 16 vCPUs (Intel Xeon).", "r²SCAN+rVV10 single point with band energies (9 atoms, 48 k-points, bands at 5 k-points): 13 s on 4 vCPUs (Intel Xeon).", "r²SCAN+rVV10+SOC single point with band energies, 2 runs (9 atoms, 24 k-points): 5 s (bands at 9 k-points) and 12 s (with a search for the band edges over many further k-points) on 16 vCPUs (Intel Xeon).", "Together these used 20 vCPU-minutes."]}}